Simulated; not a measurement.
{"formula": "Hf2Ni3PdAl2", "space_group": "P-4m2", "property": "Bader charges", "method": {"name": "r²SCAN, with Bader's analysis of the density", "program": "our DFT code", "known_error": "In our tests on over 100 crystals, our DFT code's and VASP's mean charges of an element differed by 0.01 e in the median, and by about 0.3 e at most, in perchlorates, where our DFT code's match a calculation with all the electrons."}, "notes": ["Sites are numbered by element in the order of the structure's list, and are given only where an element's atoms differ by 0.05 e or more.", "A Bader charge is not an oxidation state: in a salt it's usually smaller, and in an alloy it also counts how the atoms share the space.", "Our own script averages the atoms' charges, and gives any maximum of the density on a bond between two like atoms of a non-metal or metalloid to those atoms.", "Electrons between the atoms, as in an electride, count as an atom's unless the density has a maximum there.", "The values leave out spin–orbit coupling."], "values": {"mean_charges_e": {"Hf": 1.6, "Ni": -1.29, "Pd": -1.78, "Al": 1.23}, "charges_of_unlike_sites_e": {"Ni1": -1.35, "Ni2": -1.4, "Ni3": -1.12}, "mean_basin_volumes_Å3": {"Hf": 12.8, "Ni": 16.7, "Pd": 21.2, "Al": 9.2}}, "structure": {"cell": {"a": 4.323, "c": 6.185}, "sites": [["Hf", "2g", 0, 0.5, 0.238], ["Ni", "1a", 0, 0, 0], ["Ni", "1b", 0.5, 0.5, 0], ["Ni", "1c", 0.5, 0.5, 0.5], ["Pd", "1d", 0, 0, 0.5], ["Al", "2g", 0, 0.5, 0.7547]], "relaxed_in": "r²SCAN", "starting_structure": "a calculated one from the Open Quantum Materials Database"}, "ground_state": {"method": "r²SCAN", "program": "our DFT code", "energy_above_hull_meV_per_atom": 38, "magnetic_order": "none"}, "run_times": {"this_property": ["Our DFT code, r²SCAN single point with Bader charges (8 atoms, 720 k-points): 54 s on 4 vCPUs (Intel Xeon)."]}}